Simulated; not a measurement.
{"formula": "C10H4F4O2", "space_group": "P-1", "property": "band gap", "method": {"name": "HSE06, without phonons or spin–orbit coupling, but for the values that name the coupling", "program": "dft", "known_error": "In our tests on crystals of molecules or rare-gas atoms, HSE06's gap was 2 to 4.6 eV narrower than our G₀W₀'s and 3.8 narrower than one measured band gap, though 0.3 above one edge of absorption."}, "structure": {"cell": {"a": 8.728, "b": 9.002, "c": 9.497, "alpha": 93.39, "beta": 99.51, "gamma": 114.38}, "sites": [["C", "2i", 0.028, 0.5004, 0.1496], ["C", "2i", 0.031, 0.0454, 0.8654], ["C", "2i", 0.0276, 0.7659, 0.5002], ["C", "2i", 0.1542, 0.5931, 0.9335], ["C", "2i", 0.1539, 0.0502, 0.1248], ["C", "2i", 0.1622, 0.577, 0.0907], ["C", "2i", 0.1647, 0.0895, 0.9744], ["C", "2i", 0.1801, 0.8356, 0.5441], ["C", "2i", 0.2302, 0.2029, 0.2266], ["C", "2i", 0.2657, 0.5294, 0.8792], ["C", "2i", 0.2893, 0.3302, 0.3068], ["C", "2i", 0.3589, 0.4753, 0.8402], ["C", "2i", 0.3668, 0.9174, 0.591], ["C", "2i", 0.434, 0.0954, 0.5679], ["C", "2i", 0.4465, 0.8321, 0.507], ["H", "2i", 0.1075, 0.2944, 0.5409], ["H", "2i", 0.2335, 0.8823, 0.0754], ["H", "2i", 0.2767, 0.7999, 0.8472], ["H", "2i", 0.3406, 0.4439, 0.377], ["H", "2i", 0.4423, 0.4266, 0.8086], ["H", "2i", 0.4654, 0.0496, 0.2268], ["O", "2i", 0.2082, 0.7645, 0.9224], ["O", "2i", 0.2498, 0.9565, 0.1633], ["O", "2i", 0.4082, 0.9067, 0.7413], ["F", "2i", 0.047, 0.4953, 0.2906], ["F", "2i", 0.0531, 0.0811, 0.7346], ["F", "2i", 0.3211, 0.6546, 0.1726], ["F", "2i", 0.3255, 0.1671, 0.9554], ["F", "2i", 0.3672, 0.1818, 0.6344], ["F", "2i", 0.3905, 0.6714, 0.5171]], "relaxed_in": "r²SCAN+rVV10", "starting_structure": "a measured one from the Crystallography Open Database"}, "values": {"band_gap_eV": 5.11, "gap_type": "direct", "valence_top_at": "Γ", "conduction_bottom_at": "Γ", "least_direct_gap_eV": 5.11, "band_gap_with_spin_orbit_eV": 5.11}, "ground_state": {"method": "r²SCAN+rVV10", "program": "dft", "energy_above_hull_meV_per_atom": 611, "band_gap_eV": 4.02, "magnetic_order": "none"}, "notes_on_the_results": {"notes": ["Spin–orbit coupling doesn't change the gap in r²SCAN on this structure, and so is taken not to change HSE06's.", "The remaining notes are on the crystal's structure and ground state.", "Its volume ends 6% smaller than in the measured structure from which it began. The calculation leaves out thermal and zero-point expansion."]}, "run_times": {"this_property": ["HSE06 single point with band energies (60 atoms, 8 k-points, bands at 4 k-points): 17 s on 32 vCPUs (AMD EPYC).", "r²SCAN single point, 2 runs (60 atoms): 6 s (18 k-points) and 14 s (64 k-points) on 16 vCPUs (AMD EPYC).", "r²SCAN single point with band energies, 2 runs (60 atoms, 18 k-points): 6 s (bands at 7 k-points) and 18 s (bands at 76 k-points) on 16 vCPUs (AMD EPYC).", "r²SCAN+SOC single point with band energies (60 atoms, 18 k-points, with a search for the band edges over many further k-points): 21 s on 16 vCPUs (AMD EPYC).", "Together these used 26 vCPU-minutes.", "Of these, the runs added for a study of the band edges with spin–orbit coupling (methods run: r²SCAN, r²SCAN+SOC) used 17 vCPU-minutes.", "A calculation may also rest on runs that weren't added for it."]}}